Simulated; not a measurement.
{"formula": "Cs2Cu2CrTe4", "space_group": "C2/m", "property": "plasma frequency and Fermi velocity", "method": {"name": "r²SCAN+rVV10", "program": "The DFT code and BoltzTraP2 26.3.1", "known_error": "In our tests on 28 metals, its plasma frequencies missed the measured ones by 13% in the median and were mostly too high, most of all in the magnets Fe and FeSn, at 1.7 and 2.6 times the measured."}, "notes": ["BoltzTraP2 interpolated the bands from 614 irreducible k-points. The sums over the Fermi surface are at 300 K, without spin–orbit coupling. The plasma frequency is Drude's, unscreened. All electrons are taken to have one mean free path λ, which isn't calculated. Correlations that make electrons heavier are left out.", "These are the figures of the magnetic order that is given, and can change much with that order.", "The remaining notes are on the crystal's structure and ground state.", "r²SCAN+rVV10 can give a metal moments that are too large, or that the real one lacks, and can choose the wrong order."], "caution": "The crystal's structure or ground state is in some doubt; see the notes after the results.", "values": {"plasma_frequency_eV": 1.94, "rms_fermi_velocity_1e5_m_per_s": 3.79, "resistivity_times_mean_free_path_1e-16_ohm_m2": 52.2, "lowest_plasma_frequency_eV": 0.28, "highest_plasma_frequency_eV": 2.67, "resistivity_times_mean_free_path_along_best_axis_1e-16_ohm_m2": 30.1, "resistivity_times_mean_free_path_along_worst_axis_1e-16_ohm_m2": null, "spin_polarisation_of_current_percent": 16}, "structure": {"cell": {"a": 15.635, "b": 4.11, "c": 8.76, "beta": 108.32}, "sites": [["Cs", "4i", 0.1315, 0, 0.5583], ["Cu", "4i", 0.3049, 0, 0.0125], ["Cr", "2a", 0, 0, 0], ["Te", "4i", 0.1858, 0, 0.164], ["Te", "4i", 0.4764, 0, 0.1965]], "relaxed_in": "r²SCAN+rVV10", "starting_structure": "a calculated one from the Alexandria database"}, "ground_state": {"method": "r²SCAN+rVV10", "program": "dft", "energy_above_hull_meV_per_atom": 9, "magnetic_order": "ferromagnetic", "kind_of_order_is_decided_in_this_method": false}, "notes_on_the_results": {"notes": ["The plasma frequency is 2.67 eV along b, 2.01 along a and 0.28 normal to the ab plane, with a root mean square of 1.94.", "The resistivity times λ is 30.1 × 10⁻¹⁶ Ω m² along b, 42.0 along a and 2000 normal to the ab plane, with a harmonic mean of 52.2. A product of over 999 isn't given as a value, since it is only rough, and the k-mesh's noise can make it far too low.", "The mean plasma frequency is 1.47 eV for the majority spin and 1.26 eV for the minority spin, which add in squares. In these sums the two spins have 0.17 and 0.13 states per eV and atom, with root-mean-square velocities of 3.86 and 3.71 × 10⁵ m/s. With one relaxation time, the current's spin polarisation is 16%, in favour of the majority spin.", "The remaining notes are on the crystal's structure and ground state.", "The magnetic order is undecided, since the lowest states are too close to rank with confidence."]}, "run_times": {"this_property": ["r²SCAN+rVV10 single point with band energies, 5 runs (9 atoms, 432 k-points, spin-polarised): from 53 s (bands at 86 k-points) to 88 s (bands at 614 k-points) on 16 vCPUs (Intel Xeon), summing to 5.7 min.", "BoltzTraP2, band interpolation and Boltzmann transport, 3 runs (9 atoms, 9 bands): from 3 s (239 irreducible k-points) to 4 s (86 irreducible k-points) on 4 vCPUs (AMD EPYC), summing to 10 s.", "Together these used 91 vCPU-minutes."]}}